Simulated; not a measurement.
{"formula": "MgSn3Se4", "space_group": "R-3m", "property": "Bader charges", "method": {"name": "r²SCAN+rVV10, with Bader's analysis of the density", "program": "our DFT code", "known_error": "In our tests on over 100 crystals, our DFT code's and VASP's mean charges of an element differed by 0.01 e in the median, and by about 0.3 e at most, in perchlorates, where our DFT code's match a calculation with all the electrons."}, "notes": ["Sites are numbered by element in the order of the structure's list, and are given only where an element's atoms differ by 0.05 e or more.", "A Bader charge is not an oxidation state: in a salt it's usually smaller, and in an alloy it also counts how the atoms share the space.", "Our own script averages the atoms' charges, and gives any maximum of the density on a bond between two like atoms of a non-metal or metalloid to those atoms.", "Electrons between the atoms, as in an electride, count as an atom's unless the density has a maximum there.", "The values leave out spin–orbit coupling."], "caution": "The crystal's structure or ground state is in some doubt; see the notes after the results.", "structure": {"cell": {"a": 4.149, "c": 40.916}, "sites": [["Mg", "3a", 0, 0, 0], ["Sn", "3b", 0, 0, 0.5], ["Sn", "6c", 0, 0, 0.2528], ["Se", "6c", 0, 0, 0.1234], ["Se", "6c", 0, 0, 0.369]], "relaxed_in": "r²SCAN+rVV10", "starting_structure": "a calculated one from the Alexandria database"}, "values": {"mean_charges_e": {"Mg": 1.66, "Sn": 0.93, "Se": -1.12}, "charges_of_unlike_sites_e": {"Se1": -0.93, "Se2": -1.31}, "mean_basin_volumes_Å3": {"Mg": 6.7, "Sn": 23.2, "Se": 31.8}}, "ground_state": {"method": "r²SCAN+rVV10", "program": "our DFT code", "energy_above_hull_meV_per_atom": 73, "magnetic_order": "none"}, "notes_on_the_results": {"notes": ["The remaining notes are on the crystal's structure and ground state.", "The ground state's bands, in r²SCAN+rVV10, touch or overlap only slightly, and that functional can close a real gap."]}, "run_times": {"this_property": ["Our DFT code, r²SCAN+rVV10 single point with Bader charges (8 atoms, 196 k-points): 22 s on 4 vCPUs (AMD EPYC)."]}}